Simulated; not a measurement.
{"formula": "Mg8CuAu2", "space_group": "C2/m", "property": "orbital make-up of the electronic states", "method": {"name": "r²SCAN, with Löwdin's projections of the states", "program": "our DFT code", "known_error": "In our tests on 61 crystals, our DFT code and VASP agreed within 0.05 eV on a centre and 1 point on a share nine times in ten, but another choice of orbitals often changes a share by 10 to 60% of itself, and typically moves a centre by 0.1 eV, or by 0.3 for an early metal's d and 0.7 for a metal's p."}, "notes": ["Our DFT code projects the states on free atoms' orbitals, made orthogonal by Löwdin's method, and our own script averages over energy, so counts and shares are approximate.", "A shell's centre is the mean energy of the middle 80% of its filled states, over all its element's atoms, and its marks are the means around their 10% and 90% points. Its count includes its share of the bonds, so a formally empty shell has one too.", "Energies are from the Fermi level, and states are counted down to −12 eV. A shell may have gaps between its marks, so its centre is a mean and needn't be a level. Weight in a distant band can pull a mark far out, and the centre too.", "Densities of states are of both spins, and are converged to about 5%, except beside narrow peaks and in dips. Those at the Fermi level are averaged over about 0.1 eV, so beside a steep edge they take in its tail.", "These states are calculated without spin–orbit coupling, which would split Au 5d."], "caution": "Some of these results are doubtful; see the notes after them.", "structure": {"cell": {"a": 15.345, "b": 4.592, "c": 6.511, "beta": 112.75}, "sites": [["Mg", "4i", 0.1014, 0, 0.4372], ["Mg", "4i", 0.1635, 0, 0.9358], ["Mg", "4i", 0.3085, 0, 0.7284], ["Mg", "4i", 0.4792, 0, 0.2211], ["Cu", "2a", 0, 0, 0], ["Au", "4i", 0.3212, 0, 0.3207]], "relaxed_in": "r²SCAN", "starting_structure": "a calculated one from the Alexandria database"}, "values": {"filled_shells": {"Cu 3d": {"electrons_per_atom": 9.9, "centre_eV": -3.22, "lower_mark_eV": -3.5, "upper_mark_eV": -2.8}, "Au 5d": {"electrons_per_atom": 9.8, "centre_eV": -5.28, "lower_mark_eV": -5.7, "upper_mark_eV": -4.8}}, "states_at_the_fermi_level_per_eV_per_atom": 0.3, "mean_states_per_eV_per_atom_in_ranges_from_the_fermi_level": {"−1.5 to 0 eV": 0.34, "−0.3 to 0 eV": 0.3, "0 to 0.3 eV": 0.3, "0 to 1.5 eV": 0.3}, "shares_at_the_fermi_level_percent": {"Au 5d": 2, "Cu 3d": 1, "the rest": 97}, "states_at_the_fermi_level_per_eV_per_atom_of_its_element": {"Cu 3d": 0.039, "Au 5d": 0.029}}, "ground_state": {"method": "r²SCAN", "program": "our DFT code", "energy_above_hull_meV_per_atom": 49, "magnetic_order": "none"}, "notes_on_the_results": {"notes": ["Within 1.5 eV of the Fermi level the density of states, per eV and atom and averaged over about 0.1 eV, is highest (0.37) at −0.70 eV. Within 1.5 eV of the Fermi level it is lowest (0.28) at +1.20 eV.", "The rest of the states lies in shells that aren't named, such as most elements' outer s, or in no orbital, as between the atoms. At the Fermi level it is so large that the named shells are a poor description. Most metals' empty p shells aren't projected on, so their neighbours' counts and shares take in part of that weight."]}, "run_times": {"this_property": ["Our DFT code, r²SCAN single point with density of states (11 atoms, 384 k-points, 2,475-point k-mesh for the density of states): 57 s on 16 vCPUs (AMD EPYC)."]}}